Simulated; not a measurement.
{"material": "amorphous Si₇₀Zn₂₄Al₆ oxide", "nominal_atomic_percent": {"Al": 2.2, "O": 63.37, "Si": 25.64, "Zn": 8.79}, "how_its_cells_were_made": "The learned potential PET-MAD-S 1.6 cooled 6 melts of about 101 atoms (starting temperature 3900 to 4200 K) at 85 to 93 K/ps, with its pressure corrected to DFT's, to 45% of their starting temperature, and then to 300 K in a few ps. VASP, in r²SCAN+rVV10 without spin, then relaxed each glass's atoms and volume at 0 K. Springs kept the hot anions from pairing. So fast a quench leaves more disorder than a real glass has, and the composition may really crystallise or unmix.", "cell": "Number 1 of 6. One cell's values scatter about the glass's.", "atoms_in_the_cell": {"Al": 2, "O": 64, "Si": 26, "Zn": 9}, "structure": {"method": "A learned potential's quench, last relaxed in r²SCAN+rVV10 by our DFT code.", "cubic_cell_side_angstrom": 11.291, "positions_angstrom": {"Al": [[2.05, 3.77, 8.46], [8.53, 11.1, 10.55]], "O": [[0.25, 8.75, 9.75], [4.76, 2.21, 1.54], [6.82, 10.92, 10.55], [9.33, 11.18, 0.76], [6.17, 3.22, 4.21], [8.75, 2.58, 4.16], [10.91, 1.51, 5.28], [9.58, 4.37, 10.09], [7.61, 8.46, 0.33], [1.04, 3.12, 9.75], [5.99, 2.1, 8.67], [2.57, 5.38, 8.71], [6.27, 6.72, 6.82], [5.04, 1.84, 6.26], [7.99, 8.71, 3.19], [3.14, 10.42, 8.16], [7.53, 8.82, 5.96], [9.6, 7.63, 5.0], [1.24, 10.94, 4.72], [5.42, 10.87, 1.61], [1.19, 3.76, 6.98], [10.81, 0.76, 2.8], [5.37, 4.24, 7.13], [2.87, 3.91, 2.33], [7.05, 1.43, 2.52], [3.6, 3.35, 4.7], [11.1, 1.67, 0.24], [9.05, 9.5, 9.67], [5.3, 9.25, 7.11], [2.5, 9.21, 11.06], [5.67, 5.5, 1.68], [7.03, 8.32, 8.75], [0.59, 8.67, 5.85], [1.69, 0.58, 9.9], [3.77, 7.96, 1.8], [9.35, 10.32, 4.87], [10.0, 8.46, 1.42], [0.15, 6.13, 6.22], [8.2, 6.48, 1.9], [10.12, 3.95, 5.87], [2.91, 6.41, 3.69], [5.08, 9.02, 11.06], [3.81, 3.94, 11.09], [10.08, 8.01, 7.6], [3.07, 9.28, 5.8], [5.13, 5.98, 9.04], [1.09, 4.34, 4.44], [4.77, 1.01, 3.81], [3.47, 2.63, 8.26], [4.22, 0.22, 10.77], [1.33, 7.13, 1.5], [10.79, 10.57, 7.98], [8.79, 6.85, 9.95], [7.2, 5.1, 11.11], [7.76, 3.93, 2.18], [0.72, 10.6, 1.0], [7.5, 5.01, 8.52], [8.92, 1.16, 9.54], [3.34, 7.83, 8.11], [8.83, 1.65, 6.67], [1.68, 1.94, 3.59], [3.62, 6.88, 10.67], [1.88, 8.82, 3.47], [2.31, 1.97, 0.66]], "Si": [[3.48, 3.05, 1.05], [9.6, 2.48, 5.52], [2.25, 3.44, 3.8], [7.45, 2.8, 3.28], [1.7, 9.41, 4.95], [3.55, 6.55, 9.05], [4.88, 2.35, 4.74], [8.0, 8.25, 10.06], [8.35, 5.3, 9.89], [6.6, 8.3, 7.15], [5.46, 10.59, 11.27], [1.22, 1.88, 10.72], [10.78, 0.31, 1.25], [0.52, 0.92, 4.05], [8.52, 8.09, 1.74], [10.42, 9.19, 8.68], [6.12, 5.48, 7.83], [3.71, 9.2, 7.27], [5.5, 1.0, 2.35], [7.27, 5.28, 1.48], [3.71, 8.28, 0.22], [0.35, 4.56, 5.9], [8.61, 8.92, 4.7], [4.98, 2.73, 7.61], [10.74, 7.58, 6.15], [2.36, 7.52, 2.63]], "Zn": [[5.09, 5.28, 11.02], [2.52, 11.05, 0.46], [7.72, 1.73, 8.19], [3.57, 0.81, 9.07], [9.95, 11.14, 6.41], [1.67, 9.93, 9.33], [0.38, 8.52, 0.58], [9.9, 2.6, 10.19], [4.3, 5.68, 2.86]]}}, "density": {"method": "The volume that VASP's r²SCAN+rVV10 gave after the learned potential's quench.", "known_error": "It was 4% from the measured density (root mean square) in 45 oxide glasses and dense films.", "g_per_cm3": 2.76}, "thermal_conductivity": {"method": "Calculated by the harmonic theory of Allen and Feldman, in r²SCAN+rVV10 without spin, by our plane-wave PAW DFT code. That relaxed the cell's atoms again at its volume, to 0.003 eV/Å, and found its force constants by perturbation theory, at 500 eV and Γ. They were interpolated to 4×4×4 wavevectors, with the long-ranged forces of the Born charges. A mode's diffusivity sums its couplings to the others by the heat flux, and we gave that sum's delta function a Gaussian's standard deviation of 1.4 meV, which is four spacings of the lower half of the modes. The modes have Bose–Einstein statistics, and the structure is frozen at every temperature. Anharmonicity, the long free paths of sound waves, any electrons' heat and a film's interfaces are left out.", "known_error": "It usually reads low, and it failed its check on films. For about 55 bulk oxide glasses at room temperature, it gave a median 0.8 of the measured value, and 0.65 to 1.1 for eight in ten. About a quarter of those were measured as diffusivities, which we multiplied by our own heat capacities. For 19 oxide and nitride films the median was 0.8 too, but that range was 0.5 to 1.6, and it predicted the changes between one laboratory's films no better than assuming none. In–Zn and In–Ga–Zn oxides read 0.45 to 0.75, and no oxide of Hf or Zr could be checked. Other temperatures are nearly unchecked, and the cold values can be much lower still, as Si₃N₄'s was at 100 K.", "at_300_k_w_per_m_k": 0.78, "along_x_y_and_z_at_300_k_w_per_m_k": [0.828, 0.724, 0.788], "by_temperature_w_per_m_k": {"100 K": 0.404, "150 K": 0.55, "200 K": 0.652, "250 K": 0.725, "300 K": 0.78, "400 K": 0.856, "500 K": 0.903, "600 K": 0.934}}, "dielectric_response": {"method": "Perturbation theory in r²SCAN+rVV10 by our DFT code, on a shifted 2×2×2 mesh, with the ions' part from the harmonic modes at Γ. One soft mode can dominate that part in a cell.", "known_error": "These weren't themselves checked against measurements. In 356 oxide cells both constants were a median 2% above those of a method in VASP, whose static constant erred by about 25% against measured oxides. That one was 1.6 to 1.8 times too high for five of nine films with much La or Zr, and only 0.4 to 0.6 of the four highest measured constants, those of Nb₂O₅, SrTa₂O₆, LaLuO₃ and a bismuth borate.", "electronic_dielectric_constant": 2.38, "static_dielectric_constant": 5.62, "mean_born_charges_e": {"Al": 2.76, "O": -1.66, "Si": 3.2, "Zn": 1.95}}, "run_times": ["r²SCAN+rVV10 relaxation, perturbation theory with a field and Allen–Feldman sums in our DFT code (101 atoms): 511 s on 16 vCPUs (AMD EPYC)."]}